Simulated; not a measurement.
{"formula": "CaNb2O4", "space_group": "Pbcm", "property": "point defect", "of": {"defect": "interstitial H"}, "method": {"name": "HSE06 supercell at one k-point, with the atoms relaxed from where r²SCAN left them after a search in PBEsol, and corrected for its size, with r²SCAN's changes of energy in a larger supercell of 224 atoms", "program": "VASP 6.6.1, with our DFT code for the band gap and the permittivities, and pydefect 0.10.1 for the correction", "known_error": "Hydrogen's levels were 0.09 eV from measured ones on average in eight semiconductors; those tests had no larger supercell and no relaxation in the hybrid."}, "notes": ["Charges from +1 to −1 were calculated, in a supercell of 112 atoms whose images lie 11.7 Å apart. There, at one mean-value k-point, away from Γ, VASP relaxed 25 defect structures with PBEsol, and then, with r²SCAN, the best at each charge that the defect held. A relaxation stops, often at its first step in the second functional, once it is predicted to gain under 4 meV more in the first or 8 meV in the second, and that gain is counted. One that runs out of steps may have up to 50 meV left. The size correction (after Kumagai and Oba) uses a static permittivity of 7.8 to 14.0 by axis.", "VASP then relaxed the perfect cell and four of the defect's structures in HSE06, on the same lattice. The perfect cell's atoms moved by up to 0.02 Å, which gained 0.18 eV, and the defect's structures were given the same moves beforehand. The valence-band top is the perfect cell's highest level, moved by r²SCAN's step from its k-point to the true top. The gap of 2.07 eV is HSE06's by our DFT code on r²SCAN's structure, less the 0.01 eV by which relaxing narrowed it at the cell's k-point.", "Only its likeliest places were calculated, so a lower one may have been missed. Only the nearest neighbours are listed, so longer bonds may be left out.", "The remaining notes are on the crystal's structure and ground state.", "The gap in r²SCAN is typically 20 to 30% too narrow, by our tests."], "structure": {"cell": {"a": 5.058, "b": 11.898, "c": 5.844}, "sites": [["Ca", "4d", 0.1915, 0.0037, 0.25], ["Nb", "4c", 0.3439, 0.25, 0], ["Nb", "4d", 0.1597, 0.7464, 0.25], ["O", "4d", 0.4861, 0.8565, 0.25], ["O", "4d", 0.4941, 0.6402, 0.25], ["O", "8e", 0.0074, 0.1379, 0.5043]], "relaxed_in": "r²SCAN", "starting_structure": "a measured one from the Crystallography Open Database"}, "values": {"host_band_gap_eV": 2.07, "stable_charges": [1, -1], "transition_levels": [{"charges": "+1/-1", "above_valence_band_eV": 0.67, "below_conduction_band_eV": 1.4}]}, "ground_state": {"method": "r²SCAN", "program": "our DFT code", "energy_above_hull_meV_per_atom": 0, "magnetic_order": "none"}, "notes_on_the_results": {"notes": ["With r²SCAN, VASP also relaxed the states that are stable or nearly so in a larger supercell, of 224 atoms whose images lie 15.5 Å apart, and corrected them likewise. That changed their energies by −0.03 eV at +1, 0.00 eV at 0 and −0.03 eV at −1. HSE06 wasn't run in that cell, and its energies at those charges are given the same changes.", "As the Fermi level rises through the gap, the defect's charge goes from +1 to −1. (+1/−1) lies 0.67 eV above the valence-band top and 1.40 eV below the conduction-band bottom. It takes more than one electron at once (negative U), and there the charge 0 lies 0.60 eV higher by a hydrogen-like estimate.", "Counting from the valence-band top, the study from r²SCAN's energies, in HSE06's gap of 2.08 eV on r²SCAN's structure, has (+1/−1) at 0.67 eV.", "At a charge of +1, it has 3 Nb at 1.76 Å and 2 O at 2.15 Å. At a charge of −1, it has 3 Ca at 2.14 to 2.41 Å and 4 O at 2.24 to 2.45 Å.", "The defect's own relaxation in HSE06 gained 0.00 eV at +1, 0.04 eV at 0 and 0.01 eV at −1.", "From H₂ gas at 1000 K and 1 bar, whatever else that would form, H⁺ costs 1.73 eV with the Fermi level at the valence-band top."]}, "run_times": {"this_property": ["Our DFT code, r²SCAN single point (28 atoms, 24 k-points): 13 s on 4 vCPUs (AMD EPYC).", "Our DFT code, HSE06 single point with band energies (28 atoms, 24 k-points, bands at 6 k-points): 2.9 min on 16 vCPUs (AMD EPYC).", "Our DFT code, r²SCAN single point with band energies (28 atoms, 64 k-points, bands at 4 k-points): 30 s on 4 vCPUs (AMD EPYC).", "Our DFT code, r²SCAN DFPT Γ-point phonons, permittivity and Born charges with their ground state (28 atoms, 48 k-points, further k-points of its own for the field's response): 2.2 min on 16 vCPUs (AMD EPYC).", "pydefect, finite-size charge corrections, 39 runs: 2 to 4 s each on 4 vCPUs, summing to 1.7 min.", "Its runs, timed or not, include those on the perfect crystal, and the semilocal search for the defect's structures."]}}